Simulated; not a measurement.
{"formula": "FeAl2SnO6", "space_group": "P1", "property": "electronic permittivity and Born charges", "method": {"name": "HSE06 perturbation theory, with the ions held, on the structure from r²SCAN+U (U = 2.5 eV on Fe), in its magnetic order", "program": "dft", "known_error": "In our tests of HSE06 on 15 magnetic insulators, beside four in which it gave no value or didn't finish, the electronic permittivity was typically 6% from the measured one, and no crystal's mean error was much over 10%, except in two compounds of Eu, whose values were 20 and 51% too high."}, "notes": ["The indices and the reflectance, at normal incidence, hold well below the gap and above the vibrations, and the polarisability is by Clausius and Mossotti's relation. A single permittivity is a mean over directions, and the single index and the reflectance follow from the mean electronic permittivity. The principal indices are listed lowest first, and the birefringence is their spread.", "Tensors have x along a and y in the plane of a and b, and a Born tensor is that of the atom at its site's listed position, with a row for each direction of the field. An element's sites are numbered in the structure's order.", "The structure's stability wasn't tested in HSE06.", "The values leave out spin–orbit coupling.", "The remaining notes are on the crystal's structure and ground state.", "In our tests on oxides, the gap in r²SCAN with a U missed measured ones by 0.5 eV on average, and was about as often too wide as too narrow.", "r²SCAN+U can choose the wrong magnetic order, or give one to a crystal that really has none."], "structure": {"cell": {"a": 5.034, "b": 5.062, "c": 5.322, "alpha": 117.78, "beta": 90.49, "gamma": 119.8}, "sites": [["Fe", "1a", 0, 0, 0], ["Al", "1a", 0.2206, 0.4342, 0.6487], ["Al", "1a", 0.7217, 0.4351, 0.1446], ["Sn", "1a", 0.5108, 0.0137, 0.5177], ["O", "1a", 0.0894, 0.529, 0.3589], ["O", "1a", 0.3554, 0.2827, 0.8505], ["O", "1a", 0.4416, 0.2719, 0.3512], ["O", "1a", 0.578, 0.9151, 0.8521], ["O", "1a", 0.8375, 0.9157, 0.3586], ["O", "1a", 0.9405, 0.5031, 0.8501]], "relaxed_in": "r²SCAN+U (U = 2.5 eV on Fe)", "starting_structure": "a calculated one from the Alexandria database"}, "values": {"electronic_permittivity": 3.69, "refractive_index": 1.92, "principal_refractive_indices": [1.889, 1.926, 1.947], "birefringence": 0.059, "reflectance_below_the_gap": 0.099, "electronic_polarisability_Å3_per_formula_unit": 11.2, "electronic_permittivity_tensor": [[3.79, -0.01, -0.03], [-0.01, 3.71, 0.02], [-0.03, 0.02, 3.57]], "born_charges_e": [{"site": "Fe", "mean": 2.38, "tensor": [[2.65, 0.22, 0.06], [-0.18, 2.23, -0.03], [0.11, -0.01, 2.26]]}, {"site": "Al1", "mean": 3.03, "tensor": [[3.1, 0.17, 0.03], [-0.15, 3.18, -0.05], [0, 0.01, 2.81]]}, {"site": "Al2", "mean": 3.19, "tensor": [[3.21, -0.27, -0.04], [0.25, 3.09, 0.06], [-0.03, 0.01, 3.27]]}, {"site": "Sn", "mean": 4.09, "tensor": [[4.18, -0.19, 0.03], [0.15, 4.09, -0.01], [0.01, -0.01, 3.98]]}, {"site": "O1", "mean": -2.08, "tensor": [[-2.14, 0.1, -0.35], [0, -2.09, -0.07], [-0.46, -0.27, -2.01]]}, {"site": "O2", "mean": -2.1, "tensor": [[-2.28, 0.11, 0.19], [0.09, -1.91, 0.27], [0.01, 0.33, -2.11]]}, {"site": "O3", "mean": -2.14, "tensor": [[-2.21, 0.04, 0.09], [0.04, -2.13, 0.37], [-0.03, 0.49, -2.08]]}, {"site": "O4", "mean": -2.14, "tensor": [[-2.12, 0, -0.32], [0.08, -2.27, -0.04], [-0.31, -0.12, -2.04]]}, {"site": "O5", "mean": -2.1, "tensor": [[-2.15, 0, 0.26], [-0.07, -2.11, -0.27], [0.43, -0.25, -2.04]]}, {"site": "O6", "mean": -2.12, "tensor": [[-2.23, -0.18, 0.04], [-0.21, -2.09, -0.23], [0.27, -0.19, -2.04]]}]}, "ground_state": {"method": "r²SCAN+U", "program": "dft", "energy_above_hull_meV_per_atom": 80, "magnetic_order": "antiferromagnetic"}, "run_times": {"this_property": ["HSE06 single point (20 atoms, 24 k-points, spin-polarised): 13 min on 16 vCPUs (Intel Xeon).", "HSE06 DFPT permittivity and Born charges with their ground state (20 atoms, 24 k-points, spin-polarised): 45 min on 16 vCPUs (Intel Xeon).", "Together these used 15 vCPU-hours."]}}